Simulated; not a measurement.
{"formula": "K2Zn3RuF12", "space_group": "R-3m", "property": "band gap", "method": {"name": "HSE06, without phonons or spin–orbit coupling", "program": "dft", "known_error": "In our one test on a magnet of a 4d or 5d metal HSE06's gap was about 2 eV wider than the measured one, and in 44 magnetic insulators of 3d metals it missed by 0.7 eV on average."}, "notes": ["The least direct gap is taken within one spin.", "Excitations within a partly filled d shell can absorb light far below this gap.", "Coordinates of k are in the reciprocal axes of the conventional cell.", "The remaining notes are on the crystal's structure and ground state.", "r²SCAN can choose the wrong magnetic order, or give one to a crystal that really has none."], "caution": "The crystal's structure or ground state is in some doubt; see the notes after the results.", "values": {"band_gap_eV": 2.59, "gap_type": "indirect", "valence_top_at": "zone-boundary point k = (0.5, 0, 0.5)", "conduction_bottom_at": "zone-boundary point k = (0, 0.5, 1)", "least_direct_gap_eV": 2.63, "least_direct_gap_at": "zone-boundary point k = (0, 0.5, 1)"}, "structure": {"cell": {"a": 7.216, "c": 18.73}, "sites": [["K", "6c", 0, 0, 0.4072], ["Zn", "9d", 0.5, 0, 0.5], ["Ru", "3a", 0, 0, 0], ["F", "18h", 0.1299, 0.8701, 0.9449], ["F", "18h", 0.1353, 0.8647, 0.19]], "relaxed_in": "r²SCAN", "starting_structure": "a calculated one from the Alexandria database"}, "ground_state": {"method": "r²SCAN", "program": "dft", "energy_above_hull_meV_per_atom": 71, "band_gap_eV": 0.77, "magnetic_order": "ferromagnetic", "kind_of_order_is_decided_in_this_method": false}, "notes_on_the_results": {"notes": ["Both edges belong to the minority spin.", "The remaining notes are on the crystal's structure and ground state.", "The magnetic order is undecided, since the lowest states are too close to rank with confidence. The spins lie 7.2 Å or more apart and hardly couple, so they would be paramagnetic at all but the lowest temperatures.", "The ground state leaves out spin–orbit coupling, which is strong on Ru, and can change or remove the moments, and with them the order and any gap."]}, "run_times": {"this_property": ["HSE06 single point with band energies (18 atoms, 3×3×3 k-mesh, bands at 4 k-points, spin-polarised): 58 s on 16 vCPUs (Intel Xeon)."]}}